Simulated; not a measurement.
{"formula": "Ca4AgZn3", "space_group": "R-3m", "property": "orbital make-up of the electronic states", "method": {"name": "r²SCAN, with Löwdin's projections of the states", "program": "our DFT code", "known_error": "In our tests on 61 crystals, our DFT code and VASP agreed within 0.05 eV on a centre and 1 point on a share nine times in ten, but another choice of orbitals often changes a share by 10 to 60% of itself, and typically moves a centre by 0.1 eV, or by 0.3 for an early metal's d and 0.7 for a metal's p."}, "notes": ["Our DFT code projects the states on free atoms' orbitals, made orthogonal by Löwdin's method, and our own script averages over energy, so counts and shares are approximate.", "A shell's centre is the mean energy of the middle 80% of its filled states, over all its element's atoms, and its marks are the means around their 10% and 90% points. Its count includes its share of the bonds, so a formally empty shell has one too.", "In our tests against measurement (in arXiv:1505.05245 and arXiv:2007.11150), r²SCAN put the d states of Zn and Cd 1.6 to 3.2 eV too high.", "Energies are from the Fermi level, and states are counted down to −12 eV, or −17 for Zn 3d. A shell may have gaps between its marks, so its centre is a mean and needn't be a level. Weight in a distant band can pull a mark far out, and the centre too.", "Densities of states are of both spins, and are converged to about 5%, except beside narrow peaks and in dips. Those at the Fermi level are averaged over about 0.1 eV, so beside a steep edge they take in its tail.", "The empty d shell of Ca is projected on for the shares, and not for the counts.", "The d shell of Ca is wide enough to take in part of the neighbours' states, so its weight at the Fermi level can be too high."], "caution": "Some of these results are doubtful; see the notes after them.", "values": {"filled_shells": {"Ag 4d": {"electrons_per_atom": 9.9, "centre_eV": -4.95, "lower_mark_eV": -5.1, "upper_mark_eV": -4.7}, "Zn 3d": {"electrons_per_atom": 10.0, "centre_eV": -7.16, "lower_mark_eV": -7.2, "upper_mark_eV": -7.0}}, "states_at_the_fermi_level_per_eV_per_atom": 0.53, "mean_states_per_eV_per_atom_in_ranges_from_the_fermi_level": {"−1.5 to 0 eV": 0.51, "−0.3 to 0 eV": 0.69, "0 to 0.3 eV": 0.56, "0 to 1.5 eV": 0.51}, "shares_at_the_fermi_level_percent": {"Ca 3d": 53, "Ag 4d": 1, "the rest": 46}, "states_at_the_fermi_level_per_eV_per_atom_of_its_element": {"Ca 3d": 0.56, "Ag 4d": 0.028, "Zn 3d": 0.005}}, "structure": {"cell": {"a": 5.174, "c": 25.398}, "sites": [["Ca", "6c", 0, 0, 0.1255], ["Ca", "6c", 0, 0, 0.3756], ["Ag", "3a", 0, 0, 0], ["Zn", "3b", 0, 0, 0.5], ["Zn", "6c", 0, 0, 0.2484]], "relaxed_in": "r²SCAN", "starting_structure": "a calculated one from the Alexandria database"}, "ground_state": {"method": "r²SCAN", "program": "our DFT code", "energy_above_hull_meV_per_atom": 33, "magnetic_order": "none"}, "notes_on_the_results": {"notes": ["Within 1.5 eV of the Fermi level the density of states, per eV and atom and averaged over about 0.1 eV, is highest (0.91) at −0.40 eV. It stays above half of that from −0.72 to +0.93 eV. Within 1.5 eV of the Fermi level it is lowest (0.21) at the lower end of that range.", "The rest of the states lies in shells that aren't named, such as most elements' outer s, or in no orbital, as between the atoms. At the Fermi level it is so large that the named shells are a poor description. Most metals' empty p shells aren't projected on, so their neighbours' counts and shares take in part of that weight.", "The remaining notes are on the crystal's structure and ground state.", "Another structure of this formula, one from Alexandria in space group Pmm2, lies 25 meV per atom below the crystal."]}, "run_times": {"this_property": ["Our DFT code, r²SCAN single point with density of states, 2 runs (8 atoms, 8×8×8 k-mesh, 15×15×15 k-mesh for the density of states): 26 to 27 s each on 16 vCPUs (AMD EPYC).", "Of these, the runs added for the analysis of the shells (methods run: r²SCAN) used 7.2 vCPU-minutes.", "Of these, the runs added for the analysis of the Fermi level (methods run: r²SCAN) used 6.9 vCPU-minutes.", "A calculation may also rest on runs that weren't added for it."]}}